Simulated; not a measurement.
{"formula": "TiW3(PO4)6", "space_group": "P1", "property": "orbital make-up of the electronic states", "method": {"name": "r²SCAN+U (U = 1.4 eV on Ti and 3 eV on W), with Löwdin's projections of the states", "program": "our DFT code", "known_error": "In our tests on eleven compounds of Cr to Ni, VASP's U, which acts on other orbitals than our DFT code's, gave the d states 1 to 9 points more of the valence edge, in one made the lowest empty state another band's, and moved the d states' centre up by up to 0.4 eV and the anion's p down by up to 0.6 in the five where those were compared, while another choice of orbitals often changes a share by 10 to 60% of itself."}, "notes": ["Our DFT code projects the states on free atoms' orbitals, made orthogonal by Löwdin's method, and our own script averages over energy, so counts and shares are approximate.", "A shell's centre is the mean energy of the middle 80% of its filled states, over all its element's atoms, and its marks are the means around their 10% and 90% points. Its count includes its share of the bonds, so a formally empty shell has one too.", "What a shell has below the lowest energy that is counted, as in the 2s bands of N, O and F, is left out, so its count can be short.", "Energies are from the valence-band top, and states are counted down to −12 eV. A shell may have gaps between its marks, so its centre is a mean and needn't be a level. Weight in a distant band can pull a mark far out, and the centre too.", "The U lowers the filled states of the shell that it acts on and raises the empty ones, so these figures depend on its size.", "The shares of the highest filled and the lowest empty state are means over any states that are degenerate with them. Those within 0.3 eV can differ, since a flatter band nearby can outweigh that state.", "The rest of the states lies in shells that aren't named, such as most elements' outer s, or in no orbital, as between the atoms. Most metals' empty p shells aren't projected on, so their neighbours' counts and shares take in part of that weight.", "These states are calculated without spin–orbit coupling, which would split W 5d.", "The remaining notes are on the crystal's structure and ground state.", "The gap in r²SCAN+U may be too narrow, but a U on Mo or W can also open a gap in a crystal that is really a metal.", "The magnetic orders were compared without spin–orbit coupling, which is strong on W, and can change which is lowest.", "r²SCAN+U can choose the wrong magnetic order, or give one to a crystal that really has none.", "With a U, an order of the d orbitals can distort a crystal far more than it really does."], "caution": "The crystal's structure or ground state is in some doubt; see the notes after the results.", "structure": {"cell": {"a": 8.54, "b": 8.574, "c": 8.857, "alpha": 118.51, "beta": 90.44, "gamma": 119.69}, "sites": [["Ti", "1a", 0, 0, 0], ["W", "1a", 0.2128, 0.4219, 0.6447], ["W", "1a", 0.5074, 0.0092, 0.5087], ["W", "1a", 0.7188, 0.4277, 0.151], ["P", "1a", 0.1104, 0.4896, 0.3178], ["P", "1a", 0.3202, 0.2093, 0.8232], ["P", "1a", 0.3946, 0.2199, 0.3257], ["P", "1a", 0.6117, 0.933, 0.832], ["P", "1a", 0.8344, 0.9327, 0.328], ["P", "1a", 0.89, 0.5033, 0.8224], ["O", "1a", 0.0148, 0.1061, 0.4963], ["O", "1a", 0.0511, 0.4642, 0.7788], ["O", "1a", 0.0571, 0.2874, 0.1406], ["O", "1a", 0.102, 0.4579, 0.4744], ["O", "1a", 0.1364, 0.0815, 0.8496], ["O", "1a", 0.2381, 0.1082, 0.1578], ["O", "1a", 0.2975, 0.6806, 0.3525], ["O", "1a", 0.3309, 0.3863, 0.8093], ["O", "1a", 0.3398, 0.0552, 0.6567], ["O", "1a", 0.3646, 0.3676, 0.4957], ["O", "1a", 0.3937, 0.054, 0.3478], ["O", "1a", 0.417, 0.7343, 0.7857], ["O", "1a", 0.4916, 0.3317, 0.9926], ["O", "1a", 0.5854, 0.3718, 0.3185], ["O", "1a", 0.6169, 0.9782, 0.6843], ["O", "1a", 0.644, 0.1241, 0.0131], ["O", "1a", 0.675, 0.9641, 0.3637], ["O", "1a", 0.7129, 0.336, 0.6593], ["O", "1a", 0.7647, 0.8946, 0.8492], ["O", "1a", 0.7731, 0.717, 0.2995], ["O", "1a", 0.8615, 0.4917, 0.9874], ["O", "1a", 0.8728, 0.934, 0.1619], ["O", "1a", 0.9472, 0.5214, 0.297], ["O", "1a", 0.9643, 0.7245, 0.8633]], "relaxed_in": "r²SCAN+U (U = 1.4 eV on Ti and 3 eV on W)", "starting_structure": "a calculated one from the Materials Project"}, "values": {"filled_shells": {"Ti 3d": {"electrons_per_atom": 1.9, "centre_eV": -5.72, "lower_mark_eV": -8.8, "upper_mark_eV": -3.1}, "W 5d": {"electrons_per_atom": 3.3, "centre_eV": -5.19, "lower_mark_eV": -9.7, "upper_mark_eV": -0.2}, "P 3p": {"electrons_per_atom": 1.0, "centre_eV": -7.12, "lower_mark_eV": -8.9, "upper_mark_eV": -3.9}, "O 2p": {"electrons_per_atom": 5.0, "centre_eV": -4.88, "lower_mark_eV": -8.7, "upper_mark_eV": -2.4}}, "shares_within_0.3_eV_of_the_valence_band_top_percent": {"W 5d": 56, "O 2p": 37, "P 3p": 2, "the rest": 4}, "shares_within_0.3_eV_of_the_conduction_band_bottom_percent": {"W 5d": 60, "O 2p": 22, "Ti 3d": 10, "P 3p": 4, "the rest": 5}, "shares_of_the_highest_filled_state_percent": {"W 5d": 55, "O 2p": 39, "P 3p": 2, "the rest": 3}, "shares_of_the_lowest_empty_state_percent": {"W 5d": 62, "O 2p": 20, "Ti 3d": 8, "P 3p": 5, "the rest": 5}}, "ground_state": {"method": "r²SCAN+U", "program": "our DFT code", "energy_above_hull_meV_per_atom": 5, "magnetic_order": "antiferromagnetic"}, "notes_on_the_results": {"notes": ["The remaining notes are on the crystal's structure and ground state.", "The crystal's relaxation began in space group R3 with 34 atoms in the primitive cell, and didn't keep that symmetry.", "The electrons with a U may settle in several states, and this is the lowest that a search found in this cell."]}, "run_times": {"this_property": ["Our DFT code, r²SCAN+U single point with density of states (68 atoms, 48 k-points, 256-point k-mesh for the density of states, spin-polarised): 48 min on 16 vCPUs (AMD EPYC)."]}}